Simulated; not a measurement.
{"formula": "YMg3Pd2", "space_group": "Immm", "property": "orbital make-up of the electronic states", "method": {"name": "r²SCAN, with Löwdin's projections of the states", "program": "our DFT code", "known_error": "In our tests on 61 crystals, our DFT code and VASP agreed within 0.05 eV on a centre and 1 point on a share nine times in ten, but another choice of orbitals often changes a share by 10 to 60% of itself, and typically moves a centre by 0.1 eV, or by 0.3 for an early metal's d and 0.7 for a metal's p."}, "notes": ["Our DFT code projects the states on free atoms' orbitals, made orthogonal by Löwdin's method, and our own script averages over energy, so counts and shares are approximate.", "A shell's centre is the mean energy of the middle 80% of its filled states, over all its element's atoms, and its marks are the means around their 10% and 90% points. Its count includes its share of the bonds, so a formally empty shell has one too.", "Energies are from the Fermi level, and states are counted down to −12 eV, or −17 for Y 4d. A shell may have gaps between its marks, so its centre is a mean and needn't be a level. Weight in a distant band can pull a mark far out, and the centre too.", "Densities of states are of both spins, and are converged to about 5%, except beside narrow peaks and in dips. Those at the Fermi level are averaged over about 0.1 eV, so beside a steep edge they take in its tail.", "The d shell of Y is wide enough to take in part of the neighbours' states, so its weight in the filled states and at the Fermi level can be too high."], "caution": "Some of these results are doubtful; see the notes after them.", "values": {"filled_shells": {"Y 4d": {"electrons_per_atom": 2.2, "centre_eV": -2.26, "lower_mark_eV": -4.4, "upper_mark_eV": -0.3}, "Pd 4d": {"electrons_per_atom": 9.6, "centre_eV": -3.35, "lower_mark_eV": -4.2, "upper_mark_eV": -2.6}}, "states_at_the_fermi_level_per_eV_per_atom": 0.46, "mean_states_per_eV_per_atom_in_ranges_from_the_fermi_level": {"−1.5 to 0 eV": 0.37, "−0.3 to 0 eV": 0.43, "0 to 0.3 eV": 0.51, "0 to 1.5 eV": 0.5}, "shares_at_the_fermi_level_percent": {"Y 4d": 34, "Pd 4d": 8, "the rest": 58}, "states_at_the_fermi_level_per_eV_per_atom_of_its_element": {"Y 4d": 0.92, "Pd 4d": 0.11}}, "structure": {"cell": {"a": 3.966, "b": 9.131, "c": 13.716}, "sites": [["Y", "4i", 0, 0, 0.13], ["Mg", "4g", 0, 0.3421, 0], ["Mg", "8l", 0, 0.196, 0.3315], ["Pd", "4h", 0, 0.351, 0.5], ["Pd", "4j", 0.5, 0, 0.2991]], "relaxed_in": "r²SCAN", "starting_structure": "a calculated one from the Alexandria database"}, "ground_state": {"method": "r²SCAN", "program": "our DFT code", "energy_above_hull_meV_per_atom": 71, "magnetic_order": "none"}, "notes_on_the_results": {"notes": ["Within 1.5 eV of the Fermi level the density of states, per eV and atom and averaged over about 0.1 eV, is highest (0.61) at +0.50 eV. Within 1.5 eV of the Fermi level it is lowest (0.32) at −1.35 eV.", "The rest of the states lies in shells that aren't named, such as most elements' outer s, or in no orbital, as between the atoms. At the Fermi level it is so large that the named shells are a poor description. Most metals' empty p shells aren't projected on, so their neighbours' counts and shares take in part of that weight.", "The remaining notes are on the crystal's structure and ground state.", "The crystal's relaxation began in space group C2/m with 12 atoms in the primitive cell, and ended within 0.03 Å of the higher symmetry of space group Immm."]}, "run_times": {"this_property": ["Our DFT code, r²SCAN single point with density of states (12 atoms, 10×10×10 k-mesh, 18×18×18 k-mesh for the density of states): 94 s on 16 vCPUs (AMD EPYC)."]}}